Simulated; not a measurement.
{"formula": "YPdGa2", "space_group": "Cmcm", "property": "phonon-limited electrical resistivity", "method": {"name": "Harmonic phonons and their coupling to the electrons by linear response in r²SCAN, without spin–orbit coupling, and then the Boltzmann equation, whose result our own script scales to the converged plasma energy", "program": "dft", "known_error": "In our tests it gave 0.35 to 1.6 times the measured resistivities of 37 compounds, and typically 0.85 times."}, "notes": ["The mesh of phonons stands for a supercell 12 Å wide. The electrons' smearing of 0.4 eV, with which the phonons were calculated, can hide a weak charge-density wave. For the sums over the Fermi surface, the phonons and their coupling were interpolated onto a much denser mesh.", "The resistivity that is given without an axis is the inverse of the conductivity's mean over directions, the mean free path is a mean too, and the plasma energy a root mean square.", "In our tests on 20 superconductors, λ in r²SCAN was typically 1.5 times the value inferred from experiment."], "caution": "Some of these results are doubtful; see the notes after them.", "structure": {"cell": {"a": 4.409, "b": 10.11, "c": 6.578}, "sites": [["Y", "4c", 0, 0.0888, 0.25], ["Pd", "4c", 0, 0.799, 0.25], ["Ga", "8f", 0, 0.3727, 0.0548]], "relaxed_in": "r²SCAN", "starting_structure": "a calculated one from the Materials Project"}, "values": {"resistivity_300K_microohm_cm": 23, "resistivity_by_axis_300K_microohm_cm": {"a": 22, "b": 24, "c": 23}, "resistivity_rise_300K_percent_per_K": 0.35, "resistivity_77K_microohm_cm": 4.1, "resistivity_of_8nm_wire_along_best_of_three_axes_300K_microohm_cm": 39, "current_weighted_mean_free_path_300K_nm": 7.4, "drude_lifetime_300K_fs": 11, "electronic_thermal_conductivity_by_wiedemann_franz_300K_W_per_m_K": 32, "plasma_energy_eV": 4.4, "plasma_energy_by_axis_eV": {"a": 4.6, "b": 4.3, "c": 4.4}, "root_mean_square_fermi_speed_1e6_m_per_s": 0.61, "states_of_both_spins_at_fermi_level_per_eV_per_atom": 0.37, "electron_phonon_coupling_lambda": 0.37, "transport_electron_phonon_coupling": 0.39, "phonon_energy_below_which_half_of_the_transport_coupling_lies_meV": 13, "phonon_energy_below_which_half_of_the_resistivity_at_77K_lies_meV": 12}, "ground_state": {"method": "r²SCAN", "program": "dft", "energy_above_hull_meV_per_atom": 0, "magnetic_order": "none"}, "notes_on_the_results": {"notes": ["In μΩ cm, the resistivity is 1207 times the transport coupling, λ_tr, over the square of the plasma energy in eV, times 0.97 for how fully 300 K excites the phonons, and times 0.99 for the rest: the current favours the states that scatter least, and the bands change within kT of the Fermi level. The rise with temperature and the value at 77 K are by Ziman's formula, which at 77 K lay 10 to 80% above the full Boltzmann equation in our tests.", "The wire is a square one along a, the best of three directions at right angles, whose walls scatter every electron diffusely. Wires in other directions may differ: in our two tests on cubic metals, they gave up to 7% more in NiAl, and about twice as much in ReO₃.", "The mean free path isn't scaled to the converged plasma energy, and its convergence with the mesh for the Fermi surface wasn't checked. With an eighth of the points on the mesh for the Fermi surface, the resistivity comes out within 1%, and the wire's differs by under 1%. The full mesh's density of states is within 3% of the converged one. The phonons' own mesh wasn't refined. At q = (0, 0, 0.5), q = (0, 1, 0.5) and q = (0.5, 0.5, 0) in the reciprocal axes of the cell that is given, where a distortion would double the primitive cell, the phonons are merely interpolated, so an instability there could be missed."]}, "run_times": {"this_property": ["r²SCAN single point, 2 runs (8 atoms): 7 s (72 k-points) and 22 s (600 k-points) on 4 vCPUs (AMD EPYC).", "r²SCAN relaxation (8 atoms, 300 k-points, 4 steps): 8 s on 16 vCPUs (AMD EPYC).", "r²SCAN DFPT electron–phonon coupling with its ground state, Boltzmann resistivity and Eliashberg equations (8 atoms, 324 k-points, 12-point q-mesh, 6,144-point fine k- and q-mesh): 31 min on 60 vCPUs (AMD EPYC).", "Together these used 31 vCPU-hours."]}}